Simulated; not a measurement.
{"formula": "Li4BiMnO6", "space_group": "C2", "property": "band gap", "method": {"name": "HSE06, without phonons or spin–orbit coupling, but for the values that name the coupling", "program": "dft", "known_error": "In our tests on 44 magnetic insulators of 3d metals, HSE06 missed the measured gap, mostly an edge of absorption, by 0.7 eV on average, and was usually too wide."}, "notes": ["Whether the gap is direct is judged in the zone of the magnetic cell, which is twice as large as the crystal's primitive cell and folds its bands.", "That is with the moments along c, and is only an estimate, since a magnet's band edges may be other states in the two methods.", "The remaining notes are on the crystal's structure and ground state.", "r²SCAN+U can choose the wrong magnetic order, or give one to a crystal that really has none."], "structure": {"cell": {"a": 5.19, "b": 9.258, "c": 5.145, "beta": 107.85}, "sites": [["Li", "2a", 0, 0, 0], ["Li", "2a", 0, 0.3094, 0], ["Li", "2a", 0, 0.6696, 0], ["Li", "2b", 0, 0.1573, 0.5], ["Bi", "2b", 0, 0.4927, 0.5], ["Mn", "2b", 0, 0.8232, 0.5], ["O", "4c", 0.2344, 0.8266, 0.2765], ["O", "4c", 0.2357, 0.6556, 0.7431], ["O", "4c", 0.2492, 0.4779, 0.2552]], "relaxed_in": "r²SCAN+U (U = 1.7 eV on Mn)", "starting_structure": "a calculated one from the Open Quantum Materials Database"}, "values": {"band_gap_eV": 2.17, "gap_type": "indirect", "least_direct_gap_eV": 2.35, "band_gap_with_spin_orbit_eV": 2.2, "sizes_of_the_largest_moments_within_atomic_spheres_μB": {"Mn": 3.32}}, "ground_state": {"method": "r²SCAN+U", "program": "dft", "energy_above_hull_meV_per_atom": 88, "band_gap_eV": 1.05, "band_gap_with_spin_orbit_eV": 1.08, "magnetic_order": "antiferromagnetic"}, "notes_on_the_results": {"notes": ["The gap with spin–orbit coupling is HSE06's, plus the 0.03 eV that the coupling adds to the gap in r²SCAN+U on this structure."]}, "run_times": {"this_property": ["HSE06 single point with band energies (24 atoms, 32 k-points, bands at 5 k-points, spin-polarised): 1.8 min on 16 vCPUs (Intel Xeon)."]}}